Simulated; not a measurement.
{"formula": "Ni3Rh2", "space_group": "R-3m", "property": "orbital make-up of the electronic states", "method": {"name": "r²SCAN, with Löwdin's projections of the states", "program": "our DFT code", "known_error": "In our tests on 61 crystals, our DFT code and VASP agreed within 0.05 eV on a centre and 1 point on a share nine times in ten, but another choice of orbitals often changes a share by 10 to 60% of itself, and typically moves a centre by 0.1 eV, or by 0.3 for an early metal's d and 0.7 for a metal's p."}, "notes": ["Our DFT code projects the states on free atoms' orbitals, made orthogonal by Löwdin's method, and our own script averages over energy, so counts and shares are approximate.", "A shell's centre is the mean energy of the middle 80% of its filled states, over all its element's atoms, and its marks are the means around their 10% and 90% points. Its count includes its share of the bonds, so a formally empty shell has one too.", "Energies are from the Fermi level, and states are counted down to −12 eV. A shell may have gaps between its marks, so its centre is a mean and needn't be a level. Weight in a distant band can pull a mark far out, and the centre too.", "Densities of states are of both spins, and are converged to about 5%, except beside narrow peaks and in dips. Those at the Fermi level are averaged over about 0.1 eV, so beside a steep edge they take in its tail.", "The rest of the states lies in shells that aren't named, such as most elements' outer s, or in no orbital, as between the atoms. Most metals' empty p shells aren't projected on, so their neighbours' counts and shares take in part of that weight.", "The remaining notes are on the crystal's structure and ground state.", "r²SCAN can give a metal moments that are too large, or that the real one lacks, and can choose the wrong order."], "values": {"filled_shells": {"Ni 3d": {"electrons_per_atom": 8.7, "centre_eV": -2.25, "lower_mark_eV": -4.2, "upper_mark_eV": -0.7}, "Rh 4d": {"electrons_per_atom": 8.3, "centre_eV": -3.12, "lower_mark_eV": -5.5, "upper_mark_eV": -0.7}}, "states_at_the_fermi_level_per_eV_per_atom": 0.95, "mean_states_per_eV_per_atom_in_ranges_from_the_fermi_level": {"−1.5 to 0 eV": 1.7, "−0.3 to 0 eV": 1.0, "0 to 0.3 eV": 1.02, "0 to 1.5 eV": 0.78}, "shares_at_the_fermi_level_percent": {"Ni 3d": 60, "Rh 4d": 33, "the rest": 7}, "states_at_the_fermi_level_per_eV_per_atom_of_its_element": {"Ni 3d": 0.96, "Rh 4d": 0.78}}, "structure": {"cell": {"a": 2.603, "c": 31.073}, "sites": [["Ni", "3a", 0, 0, 0], ["Ni", "6c", 0, 0, 0.198], ["Rh", "6c", 0, 0, 0.401]], "relaxed_in": "r²SCAN", "starting_structure": "a calculated one from the Alexandria database"}, "ground_state": {"method": "r²SCAN", "program": "our DFT code", "energy_above_hull_meV_per_atom": 43, "magnetic_order": "ferromagnetic"}, "notes_on_the_results": {"notes": ["Within 1.5 eV of the Fermi level the density of states, per eV and atom and averaged over about 0.1 eV, is highest (2.51) at −1.40 eV. Within 1.5 eV of the Fermi level it is lowest (0.35) at +1.35 eV.", "The remaining notes are on the crystal's structure and ground state.", "Another structure of this formula, one from Alexandria in space group Immm, lies 25 meV per atom below the crystal."]}, "run_times": {"this_property": ["Our DFT code, r²SCAN single point with density of states (5 atoms, 16×16×16 k-mesh, 29×29×29 k-mesh for the density of states, spin-polarised): 46 s on 16 vCPUs (AMD EPYC)."]}}